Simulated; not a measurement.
{"formula": "BiBO3", "space_group": "Pna2_1", "property": "electric field gradients and quadrupole couplings", "method": {"name": "r²SCAN", "program": "dft", "known_error": "In our tests on 74 crystals, 83 quadrupole couplings of various elements lay typically 10% from the measured ones, and within 25% four times in five, though small ones can be far off."}, "notes": ["The gradients are for atoms at rest. Vzz is the tensor's principal value of largest size. A coupling is the size of eQVzz/h, for the isotope's tabulated quadrupole moment Q (Stone, IAEA, INDC(NDS)-0833, 2021, and for Bi arXiv:2503.19488). A site's number counts its element's sites in the structure's order. The gradients are calculated with harder PAW data than usual, which can change the gradients at elements other than Bi by about a tenth.", "Spin–orbit coupling is left out, which can move the gradients at and beside Bi. In our tests it moved some heavy elements' by next to nothing, and Bi's in Bi₂Se₃ by over half.", "The remaining notes are on the crystal's structure and ground state.", "With spin–orbit coupling a gap in r²SCAN is usually too narrow, so it needn't be nearer the real one than the gap without."], "caution": "Some of these results are doubtful; see the notes after them.", "structure": {"cell": {"a": 6.281, "b": 5.394, "c": 7.496}, "sites": [["Bi", "4a", 0.1557, 0.0612, 0], ["B", "4a", 0.1199, 0.5655, 0.1742], ["O", "4a", 0.0196, 0.414, 0.5362], ["O", "4a", 0.1507, 0.7607, 0.2919], ["O", "4a", 0.2529, 0.3624, 0.1916]], "relaxed_in": "r²SCAN", "starting_structure": "a calculated one from the Alexandria database"}, "values": {"sites": {"Bi": {"Vzz_1e21_V_per_m2": -33.6, "asymmetry": 0.32, "Vzz_axis": "at 51° to its shortest bond (to O)", "isotope": "209Bi", "quadrupole_coupling_size_MHz": 342, "highest_NQR_line_MHz": 56.6}, "B": {"Vzz_1e21_V_per_m2": 3.09, "asymmetry": 0.08, "isotope": "11B", "quadrupole_coupling_size_MHz": 3.03, "highest_NQR_line_MHz": 1.52}, "O1": {"Vzz_1e21_V_per_m2": -7.96, "asymmetry": 0.84, "isotope": "17O", "quadrupole_coupling_size_MHz": 4.93, "highest_NQR_line_MHz": 1.34}, "O2": {"Vzz_1e21_V_per_m2": 4.11, "asymmetry": 0.92, "isotope": "17O", "quadrupole_coupling_size_MHz": 2.55, "highest_NQR_line_MHz": 0.682}, "O3": {"Vzz_1e21_V_per_m2": 4.3, "asymmetry": 0.47, "isotope": "17O", "quadrupole_coupling_size_MHz": 2.66, "highest_NQR_line_MHz": 0.768}}}, "ground_state": {"method": "r²SCAN", "program": "dft", "energy_above_hull_meV_per_atom": 45, "magnetic_order": "none"}, "notes_on_the_results": {"notes": ["By Löwdin's projections, Bi's p orbital along the axis of Vzz holds 0.56 electrons, and the two across it 0.46 each on average. These counts move charge from anions to cations, so they compare only between sites with like neighbours, and to about 0.03 electron. In our tests an imbalance of under 0.2 electron followed the gradient poorly.", "Where the asymmetry is near 1, Vzz's sign and axis say little.", "The remaining notes are on the crystal's structure and ground state.", "Another structure of this formula, a measured one (COD 7209481) in space group P2_1/c, lies 45 meV per atom below the crystal.", "Without spin–orbit coupling, a wide gap in r²SCAN of an oxide of Bi is typically within about 10% of the measured edge of absorption."]}, "run_times": {"this_property": ["r²SCAN single point with electric field gradients (20 atoms, 160 k-points, 800 eV cutoff): 41 s on 4 vCPUs (AMD EPYC).", "r²SCAN single point (20 atoms, 160 k-points): 42 s on 4 vCPUs (AMD EPYC).", "Together these used 5.5 vCPU-minutes."]}}